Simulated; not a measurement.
{"formula": "NbSe5", "space_group": "Cmcm", "property": "electric field gradients and quadrupole couplings", "method": {"name": "r²SCAN+rVV10", "program": "dft", "known_error": "In our tests on 74 crystals, 83 quadrupole couplings of various elements lay typically 10% from the measured ones, and within 25% four times in five, though small ones can be far off."}, "notes": ["The gradients are for atoms at rest. Vzz is the tensor's principal value of largest size. A coupling is the size of eQVzz/h, for the isotope's tabulated quadrupole moment Q (Stone, IAEA, INDC(NDS)-0833, 2021). A site's number counts its element's sites in the structure's order."], "caution": "Some of these results are doubtful; see the notes after them.", "values": {"sites": {"Nb": {"Vzz_1e21_V_per_m2": -2.72, "asymmetry": 0.78, "Vzz_axis": "along b", "isotope": "93Nb", "quadrupole_coupling_size_MHz": 21.0, "highest_NQR_line_MHz": 3.32}, "Se1": {"Vzz_1e21_V_per_m2": -12.4, "asymmetry": 0.56}, "Se2": {"Vzz_1e21_V_per_m2": -34.0, "asymmetry": 0.37}, "Se3": {"Vzz_1e21_V_per_m2": 42.6, "asymmetry": 0.09}}}, "structure": {"cell": {"a": 3.522, "b": 13.609, "c": 12.481}, "sites": [["Nb", "4c", 0, 0.1965, 0.25], ["Se", "4c", 0, 0.8393, 0.25], ["Se", "8f", 0, 0.2901, 0.063], ["Se", "8f", 0, 0.4255, 0.6572]], "relaxed_in": "r²SCAN+rVV10", "starting_structure": "a calculated one from the Alexandria database"}, "ground_state": {"method": "r²SCAN+rVV10", "program": "dft", "energy_above_hull_meV_per_atom": 61, "magnetic_order": "none"}, "notes_on_the_results": {"notes": ["At Nb, a coarser mesh of k-points changes the gradient by 9%.", "By Löwdin's projections, Nb's d orbitals hold 4.11 electrons, and dxy + dx²−y² − (dxz + dyz)/2 − dz² is −0.08, with z along the axis of Vzz. These counts move charge from anions to cations, so they compare only between sites with like neighbours, and to about 0.03 electron. A positive imbalance makes Vzz more positive, but uneven p orbitals, which aren't counted, often outweigh it.", "At Se1, Se2 and Se3, a coarser mesh of k-points may change the gradient by up to a quarter, or by 0.04 × 10²¹ V/m² where it is small."]}, "run_times": {"this_property": ["r²SCAN+rVV10 single point with electric field gradients, 2 runs (12 atoms): 15 s (324 k-points) and 24 s (648 k-points) on 16 vCPUs (AMD EPYC).", "r²SCAN+rVV10 single point (12 atoms, 324 k-points): 26 s on 16 vCPUs (AMD EPYC).", "Together these used 17 vCPU-minutes."]}}